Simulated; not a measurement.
{"formula": "SiC", "space_group": "P6_3mc", "property": "point defect", "of": {"defect": "Al on Si's site", "site": ["Si", "2b", "1/3", "2/3", 0.75]}, "method": {"name": "DD-RSH-CAM supercell at one k-point, with the atoms relaxed from where r²SCAN left them after a search in PBEsol, and corrected for its size", "program": "VASP 6.6.1, with our DFT code for the band gap and the permittivities, and pydefect 0.10.1 for the correction", "known_error": "Four deep acceptors' levels were 0.4 to 1.2 eV deeper than measured; those tests had no relaxation in the hybrid."}, "notes": ["Only the nearest neighbours are listed, so longer bonds may be left out. An element's sites are numbered in the order in which the structure lists them.", "The remaining notes are on the crystal's structure and ground state.", "The gap in r²SCAN is typically 20 to 30% too narrow, by our tests."], "caution": "Some of these results are doubtful; see the notes after them.", "values": {"host_band_gap_eV": 2.89, "stable_charges": [0, -1], "further_charges_may_be_stable": true, "transition_levels": [{"charges": "0/-1", "above_valence_band_eV": 0.73, "below_conduction_band_eV": 2.16}], "capture_of_a_carrier": {"charge_before": 0, "captures": "electron", "zero_phonon_line_eV": 2.16, "relaxation_energy_eV": 0.35, "mean_phonon_energy_meV": 89, "huang_rhys_factor": 3.9, "classical_barrier_to_nonradiative_capture_eV": 2.34, "emission_peak_if_radiative_eV": 1.81, "emission_width_at_300_K_eV": 0.43}}, "measured": ["Measured on SiC (4H, P63mc): defect level above the valence band 200 meV, or 0.2 eV (for Al, acceptor, approximate).", "Measured on SiC (phase not stated, 4-layer polytype): defect level above the valence band 190 meV (for Al, acceptor, shallowest reported value, approximate, polytype not restated (4H discussed)).", "Measured on SiC (6H, P63mc): defect level above the valence band 0.249 eV (for Al, acceptor, one of several levels listed).", "Measured on SiC (4H, P63mc): defect level above the valence band 198 meV, or 0.198 eV (for Al, acceptor, hexagonal Si site).", "Measured on SiC (4H, P63mc): defect level above the valence band 201 meV (for Al, 298 K, acceptor, cubic site).", "Measured on SiC (4H, P63mc): defect level above the valence band 190 meV, or 0.19 eV (for Al, shallow acceptor)."], "structure": {"cell": {"a": 3.079, "c": 20.137}, "sites": [["Si", "2a", 0, 0, 0], ["Si", "2b", "1/3", "2/3", 0.1249], ["Si", "2b", "1/3", "2/3", 0.3751], ["Si", "2b", "1/3", "2/3", 0.75], ["C", "2a", 0, 0, 0.0938], ["C", "2b", "1/3", "2/3", 0.2186], ["C", "2b", "1/3", "2/3", 0.4688], ["C", "2b", "1/3", "2/3", 0.844]], "relaxed_in": "r²SCAN", "starting_structure": "a measured one from the Crystallography Open Database"}, "ground_state": {"method": "r²SCAN", "program": "our DFT code", "energy_above_hull_meV_per_atom": 0, "magnetic_order": "none"}, "notes_on_the_results": {"notes": ["Charges from +1 to −1 were calculated, in a supercell of 144 atoms whose images lie 9.2 Å apart. There, at one mean-value k-point, away from Γ, VASP relaxed 24 defect structures with PBEsol, and then, with r²SCAN, the best at each charge that the defect held. A relaxation stops, often at its first step in the second functional, once it is predicted to gain under 4 meV more in the first or 8 meV in the second, and that gain is counted. One that runs out of steps may have up to 50 meV left. The size correction (after Kumagai and Oba) uses a static permittivity of 9.8 to 10.1 by axis. Each of three sites of Si had its own search through the charges. The numbers here are for the site Si4, on which the defect costs least in r²SCAN, to within 0.05 eV, at a charge of 0. Of the four sites that Si has, only three were calculated.", "VASP then relaxed the perfect cell and four of the defect's structures in DD-RSH-CAM, on the same lattice. The perfect cell's atoms hardly moved. The valence-band top is the perfect cell's highest level, moved by r²SCAN's step from its k-point to the true top, and the gap of 2.9 eV is DD-RSH-CAM's by our DFT code. DD-RSH-CAM's share of exact exchange falls from 100% at short range to 15% at long range, which is the inverse of the crystal's electronic permittivity, and is half way between at 0.3 Å.", "With r²SCAN, VASP also ran the states that are stable or nearly so in a larger supercell, of 304 atoms whose images lie 13.4 Å apart, but at a charge of 0, a carrier that was held in the first cell didn't stay localised there. So they all keep the first cell's energies, of which that state's is less sure than usual.", "As the Fermi level rises through the gap, the defect's charge goes from 0 to −1. (0/−1) lies 0.73 eV above the valence-band top and 2.16 eV below the conduction-band bottom. No positive state was found to be stable in the gap (but no starting structure put a second hole into the first one's distortion).", "Counting from the valence-band top, the study from r²SCAN's energies, in HSE06's gap of 2.7 eV, has (0/−1) at 0.58 eV. That puts (0/−1) 2.08 eV below HSE06's conduction-band bottom. That study's energy at a charge of 0 isn't plain r²SCAN's, whose self-interaction tends to spread a carrier. The trapped hole's energy is taken from its orbital, as calculated in the same structure without that carrier. Not all of that study's levels are settled.", "At a charge of −1, it has 4 C at 1.97 Å, where Si had 4 C at 1.89 Å. At a charge of 0, with one unpaired electron and 40% of the atoms' spin on two C, it has 4 C at 1.95 to 2.07 Å, where Si had 4 C at 1.89 Å.", "The defect's own relaxation in DD-RSH-CAM gained 0.03 eV at 0 and 0.01 eV at −1. With self-interaction taken out, the study in r²SCAN traps a hole 0.58 eV from the valence-band top, at a charge of 0. Methods can differ by half an eV or more on such a carrier, even on one structure.", "At a charge of 0 the defect can capture an electron from the conduction-band bottom, which frees 2.16 eV. The atoms then move, by 0.8 amu^½ Å in mass-weighted distance, and give 0.35 eV to phonons, so the emission peaks at 1.81 eV. Of that relaxation, 0.05 eV is the correction for the cell's size, mostly for the ions' polarisation beyond it. The motion and its forces are only those within the cell. By the forces that set off that motion, the phonons' mean energy is 89 meV, and so the Huang–Rhys factor is 3.9. That makes the band 0.42 eV wide at half its height in the cold, and 0.43 eV at 300 K. The two states' parabolas cross 2.3 eV up, which is the classical barrier to capture without light. Any error in DD-RSH-CAM's gap passes into these energies. Stiff modes rule the phonons' mean energy, so the Huang–Rhys factor is a lower bound. This hybrid's light wasn't checked against measurement.", "The levels on the other sites are only for information, and are from r²SCAN's energies, counted from HSE06's valence-band top. On Si2 it costs 0.03 eV more in mid-gap, and has (0/−1) at 0.60 eV. On Si3 it costs 0.05 eV more in mid-gap, and has (0/−1) at 0.59 eV.", "These further numbers aren't settled. A state at a charge of +1 isn't counted, since a carrier is held only weakly or loosely, and a distortion that wasn't calculated might trap it. If it is counted, then by DD-RSH-CAM's own states, at +1, 0 and −1, (+1/0) lies 0.08 eV above the valence-band top. The energy of so spread a hole depends on the cell. At its one k-point, the perfect crystal's highest filled level lies 0.19 eV below the valence-band top, and the hole gains up to 0.24 eV by exchange with itself.", "The remaining notes are on the crystal's structure and ground state.", "One structure of this formula that might lie lower, SiC (a second form in space group R3m, with 98 atoms in its primitive cell), went uncalculated, so the energy above the hull may be too low."]}, "run_times": {"this_property": ["Our DFT code, r²SCAN DFPT permittivity and Born charges with their ground state (16 atoms, 128 k-points, further k-points of its own for the field's response): 10 s on 16 vCPUs (AMD EPYC).", "Our DFT code, RPA@r²SCAN dielectric matrix at one q-point with its ground state (16 atoms, 9 k-points, 690 empty bands, 150 eV screening cutoff): 20 s on 16 vCPUs (AMD EPYC).", "Our DFT code, DD-RSH-CAM single point (16 atoms, 128 k-points): 38 s on 16 vCPUs (AMD EPYC).", "Our DFT code, r²SCAN single point (16 atoms, 128 k-points): 8 s on 4 vCPUs (AMD EPYC).", "Our DFT code, HSE06 single point (16 atoms, 128 k-points): 29 s on 16 vCPUs (AMD EPYC).", "Our DFT code, r²SCAN single point with band energies (16 atoms, 200 k-points, bands at 4 k-points): 8 s on 4 vCPUs (AMD EPYC).", "Our DFT code, r²SCAN DFPT Γ-point phonons, permittivity and Born charges with their ground state (16 atoms, 128 k-points, further k-points of its own for the field's response): 30 s on 16 vCPUs (AMD EPYC).", "pydefect, finite-size charge corrections, 40 runs: 2 to 13 s each on 4 vCPUs, summing to 2.1 min.", "Its runs, timed or not, include those on the perfect crystal, and the semilocal search for the defect's structures."]}}